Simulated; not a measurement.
{"step": "CH3O* → CH3* + O*", "face": "TaSi₂(10-12)", "about": "Part of a network of reactions for the thermal atomic layer deposition of TaSi2 on itself. The slab was cut from the crystal at rev-vdW-DF2's lattice (a = 4.800, c = 6.586 Å), and is 7.6 Å thick, with its lowest 52% of atoms held and Si outermost. In rev-vdW-DF2 it had the lowest surface energy of 24 endings of 6 low-index faces that aren't polar, each in its smallest cell, at chemical potentials midway between those of the film's equilibria with its two neighbouring solids. In rev-vdW-DF2's tests of this slab with Cl, CO and an adatom, a finer k-mesh than the energies' moved an energy of adsorption by up to 0.009 eV (0.6%), a wider cell (where the site was the same) by 0.01 eV (0.7%), and more held layers by 0.06 eV (3.8%), where the percentages are of those energies' mean size.", "method": "Plane-wave PAW DFT in our DFT code. rev-vdW-DF2 made the structures and vibrations, from starts that learned potentials proposed, and r²SCAN+rVV10, optB88-vdW and RPBE are single points on those structures. optB88-vdW is close kin to rev-vdW-DF2, so their agreement shows little, and RPBE has no dispersion, so it binds large fragments too weakly. A star marks what is adsorbed. Each fragment is alone in its cell on a clean face, where a film that grows is crowded and rough. Energies are electronic, with no zero-point energy unless they say so. The slab is Ta27Si60, with its lowest 45 atoms held, in a cell of 1.53 nm² by 22.5 Å, with a dipole correction. Its k-mesh is 2×2 shifted for structures and 3×3 shifted for energies, which are extrapolated from a Gaussian smearing of 0.2 eV. Each energy had a search for lower electronic states. rev-vdW-DF2's also tested for a magnet, and the other methods have spin only where it found one. Wavenumbers are with the slab held still, so by the reduced mass the stretch of a bond to one of its atoms is too low, by up to about half where that atom is much the lighter. Reactants and products are each at their lowest found, and apart, from runs that aren't among those timed here. Atoms count as bonded within 1.22 times the sum of their covalent radii plus 0.1 Å, and hollows of different stacking aren't told apart.", "search": "The learned potential PET-MAD began 18 scans and 40 guesses with the bonds half made, and refined the lowest, which it also tried at 24 other places. Another learned potential climbed from 32 copies of the lowest tops. DFT tried 4 of the lowest paths, and a lower one may exist. Moves between sites and conformers are taken to be faster than the step. One calculator jumped between all these structures, which is the likely cause of any warning on its trajectory's energy.", "known_errors": ["Against 15 barriers of small molecules on Ru, Rh, Ir and NiAl, derived from measurements (three are those of functionals that match molecular beams, one of them RPBE), the mean absolute error was 0.41 eV (46% of the mean size) in rev-vdW-DF2, 0.50 (55%) in r²SCAN+rVV10, 0.35 (39%) in optB88-vdW and 0.16 (18%) in RPBE. On average rev-vdW-DF2 put the 7 from the gas 0.56 eV (77%) too low, the 5 splittings on the surface 0.29 eV (31%) too low and the 3 recombinations 0.28 eV (22%) too high. In rev-vdW-DF2, 29 differences between them of over 0.2 eV (0.87 on average) were 58% off, and 86% had the right sign. So rev-vdW-DF2 missed our pass mark (0.2 eV and 25%, with differences under 50% off and 85% right in sign). RPBE met it. Trends between faces are barely tested. No measured case had a halogen, a precursor or a large ligand, or was on Mo or a silicide.", "A random 162 steps were searched again on PET-MAD alone, about three times as hard and from another seed. In rev-vdW-DF2 its top was over 0.1 eV lower (about 14% of a typical barrier) in 24, and that much higher in 11. Only 10 of the lower ones were converged saddles that lead to the products, and those were at most 0.5 eV lower.", "As a test of the program alone, VASP made r²SCAN+rVV10 single points on the same structures for 1099 steps of smaller fragments without spin. Its barriers differed from our DFT code's by a mean 0.004 eV (0.6% of their mean size), and by at most 0.03."], "outcome": "The top is a saddle that was converged on DFT's forces, with a negative curvature along its mode. DFT relaxations from its two sides gave the structures before and after it. Those could stop at 0.05 eV/Å, so either may be a shelf and no true minimum.", "top_above_the_reactants_eV": {"rev-vdW-DF2": 1.29, "r²SCAN+rVV10": 1.37, "optB88-vdW": 1.17, "RPBE": 1.37, "range": "0.20 eV, 15% of their mean size (0.20 eV without RPBE)"}, "reaction_energy_eV": {"rev-vdW-DF2": -1.27, "r²SCAN+rVV10": -1.36, "optB88-vdW": -1.32, "RPBE": -1.1, "range": "0.26 eV, 21% of their mean size (0.09 eV without RPBE)", "signs": "agree"}, "rates": {"about": "By transition-state theory, at kT/h over the highest in free energy of the top and the two sides, with no tunnelling, diffusion or count of equivalent paths. Where two fragments meet, a constant is per site, and is to be multiplied by both coverages. The adsorbate's atoms vibrate harmonically on a rigid slab, with imaginary modes and those under 50 cm⁻¹ raised to that, which understates the entropy of what is loosely bound.", "°C": [200, 300, 400], "forward": {"rev-vdW-DF2_zero_point_change_to_the_top_eV": -0.14, "rev-vdW-DF2_prefactor_over_the_top_at_300_°C_per_s": "1.6e+13", "log10_rate_constant_per_s": {"rev-vdW-DF2": [0.9, 3.1, 4.7], "r²SCAN+rVV10": [0.0, 2.4, 4.1], "optB88-vdW": [2.1, 4.1, 5.6], "RPBE": [0.0, 2.4, 4.1], "range": [2.1, 1.7, 1.5], "range_without_RPBE": [2.1, 1.7, 1.5]}}, "backward": {"rev-vdW-DF2_zero_point_change_to_the_top_eV": -0.05, "rev-vdW-DF2_prefactor_over_the_top_at_300_°C_per_s": "7.7e+13", "log10_rate_constant_per_s": {"rev-vdW-DF2": [-12.9, -8.2, -4.8], "r²SCAN+rVV10": [-14.9, -9.7, -6.2], "optB88-vdW": [-12.3, -7.6, -4.3], "RPBE": [-12.0, -7.4, -4.2], "range": [2.9, 2.3, 2.0], "range_without_RPBE": [2.6, 2.1, 1.9]}}}, "in_rev-vdW-DF2": {"apart": {"CH3O*": "O to 1 Si and 1 Ta", "CH3*": "C to 1 Si and 1 Ta; H to 1 Ta", "O*": "O to 1 Si and 2 Ta"}, "along_the_path": {"before": {"eV_against_the_top_on_the_structures_mesh": -1.13, "parting_C1–O5_Å": 1.44, "bonded": "O to 2 Ta"}, "top": {"eV_against_the_top_on_the_structures_mesh": 0.0, "parting_C1–O5_Å": 2.1, "bonded": "O to 1 Si and 2 Ta"}, "after": {"eV_against_the_top_on_the_structures_mesh": -2.78, "parting_C1–O5_Å": 2.82, "bonded": "C to 1 Si; O to 1 Si and 2 Ta"}}, "at_the_top": {"bonds_to_the_slab_Å": {"O5–Si(s)": [1.79], "O5–Ta(s)": [2.15, 2.23]}, "own_bonds_Å": {"C1–H2": 1.09, "C1–H3": 1.09, "C1–H4": 1.09}, "bader_charge_e": -1.17, "bader_charges_e": {"C1": -0.03, "H2": 0.05, "H3": 0.07, "H4": 0.06, "O5": -1.33}, "work_function_eV": {"clean": 4.94, "with_it": 4.7}, "d_band_centre_of_the_bonded_atoms_when_clean_eV": 0.59, "moment_of_the_cell_μB": 0.6, "largest_move_of_a_slab_atom_Å": 0.84, "wavenumbers_cm-1": "397i 80 105 138 226 310 468 577 655 951 1353 1368 2995 3164 3173", "structure_Å": "C1 0.00 0.00 1.98; H2 -1.05 0.16 2.21; H3 0.63 0.88 1.86; H4 0.47 -0.91 2.34; O5 0.21 -0.26 -0.09; Ta(s) -0.93 0.94 -1.60; Ta(s) 2.05 -0.21 -1.20; Si(s) -1.10 -1.48 -0.11"}}, "notes": ["The top's structure and vibrations were found without spin. Its single point has spin, which lowers it by 0.03 eV in rev-vdW-DF2."], "doubts": ["Some of these results are doubtful; see the notes after them."], "notes_on_the_results": {"doubts": ["O* moves an atom of the slab by 0.77 Å, so it doesn't simply lie on the face as that was cut.", "The top has a force of 0.39 eV/Å in the run that gave its energy.", "The top moves an atom of the slab by 0.84 Å, so it doesn't simply lie on the face as that was cut."]}, "run_times": ["a search for a fragment's poses with the learned potential PET-MAD (92 atoms): 317 s on 16 vCPUs (Intel Xeon).", "a search for a step's saddles with the learned potential PET-MAD (92 atoms): 675 s on 16 vCPUs (AMD EPYC).", "rev-vdW-DF2 search for a saddle and its ends in our DFT code, with the learned potential PET-MAD choosing the steps, 2 runs (92 atoms): 1,144 to 2,069 s each on 16 vCPUs (Intel Xeon).", "rev-vdW-DF2 relaxation of a slab in our DFT code (87 atoms): 36 s on 16 vCPUs (AMD EPYC).", "rev-vdW-DF2 single point on a slab in our DFT code, with a search for lower electronic states, 3 runs (87 to 92 atoms): 24 to 1,271 s each on 16 vCPUs (AMD EPYC, Intel Xeon).", "r²SCAN+rVV10 single point on a slab in our DFT code, with a search for lower electronic states, 2 runs (87 to 92 atoms): 109 to 538 s each on 16 vCPUs (AMD EPYC, Intel Xeon).", "optB88-vdW single point on a slab in our DFT code, with a search for lower electronic states, 2 runs (87 to 92 atoms): 45 to 347 s each on 16 vCPUs (AMD EPYC, Intel Xeon).", "RPBE single point on a slab in our DFT code, with a search for lower electronic states, 2 runs (87 to 92 atoms): 39 to 153 s each on 16 vCPUs (AMD EPYC).", "searches for saddles and their ends with a learned potential, and not DFT (92 atoms): 30 s on one shared H100.", "rev-vdW-DF2 force constants of an adsorbate by finite differences in our DFT code (92 atoms): 1,598 s on 16 vCPUs (Intel Xeon)."]}